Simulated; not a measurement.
{"formula": "BaCaCoN2", "space_group": "C2/m", "property": "effective masses", "method": {"name": "r²SCAN without spin–orbit coupling or phonons, as the bare bands' conductivity masses, averaged over each edge's carriers at 300 K", "program": "The DFT code and BoltzTraP2 26.3.1", "known_error": "We have no test on magnets or on bands as narrow as its holes', whose masses depend strongly on the functional, and whose real carriers often hop as small polarons."}, "notes": ["A carrier's mass is the harmonic mean over directions.", "The distance to the next band is the least at one k-point, among the states within 0.1 eV of the edge.", "The moments are held in their order, which a real crystal may have lost at 300 K. Another order, even of nearly the same energy, can halve or double a heavy mass.", "Coordinates of k are in the reciprocal axes of the conventional cell.", "The remaining notes are on the crystal's structure and ground state.", "r²SCAN can choose the wrong magnetic order, or give one to a crystal that really has none."], "caution": "Some of these results are doubtful; see the notes after them.", "structure": {"cell": {"a": 12.261, "b": 4.959, "c": 8.224, "beta": 130.26}, "sites": [["Ba", "4i", 0.0839, 0, 0.3607], ["Ca", "4i", 0.3094, 0, 0.1632], ["Co", "4i", 0.3733, 0, 0.8794], ["N", "4i", 0.1929, 0, 0.7877], ["N", "4i", 0.4878, 0, 0.8111]], "relaxed_in": "r²SCAN", "starting_structure": "a calculated one, made by putting other elements into a structure from the Materials Project or the Crystallography Open Database and relaxing it with the learned potential PET-OMat"}, "values": {"electron_mass_mₑ": 1.2, "electron_masses_by_direction_mₑ": {"at 3° from a": 0.76, "along b": 1.5, "at 3° from the normal to the ab plane": 2.0}, "electron_density_of_states_mass_mₑ": 2.0, "effective_density_of_conduction_states_at_300_K_per_cm3": 7.3e+19, "conduction_bottom_at": "near k = (0, 0.37, 0.5)", "distance_to_the_next_conduction_band_of_its_spin_eV": 0.45, "hole_mass_mₑ": 3.8, "hole_masses_by_direction_mₑ": {"along b": 2.6, "at 11° from the normal to the bc plane": 4.5, "at 11° from c": 5.2}, "hole_density_of_states_mass_mₑ": 3.7, "effective_density_of_valence_states_at_300_K_per_cm3": 1.8e+20, "valence_top_at": "zone-boundary point k = (0, 0, 0.5)", "distance_to_the_next_valence_band_of_its_spin_eV": 0.47}, "ground_state": {"method": "r²SCAN", "program": "dft", "energy_above_hull_meV_per_atom": 55, "magnetic_order": "antiferromagnetic"}, "notes_on_the_results": {"notes": ["HSE06 puts the conduction bottom at Γ, so the electrons' masses may differ from these.", "HSE06 puts the valence top near k = (0, 0, 0.33), so the holes' masses may differ from these.", "The gap of these bands, 0.39 eV, is well under HSE06's, 1.61, but HSE06 can overstate the gaps of such compounds, so either may be the nearer.", "The real crystal may be a metal, without these band edges.", "The remaining notes are on the crystal's structure and ground state.", "Without a U, the gap in r²SCAN of a compound with moments on an open d shell can be several times too narrow."]}, "run_times": {"this_property": ["r²SCAN single point with band energies, 5 runs (10 atoms, 240 k-points, spin-polarised): from 23 s (bands at 82 k-points) to 41 s (bands at 320 k-points) on 16 vCPUs (AMD EPYC), summing to 2.8 min.", "BoltzTraP2, band interpolation and Boltzmann transport (10 atoms, 6 bands, 594 irreducible k-points): 7 s on 4 vCPUs (Intel Xeon).", "Together these used 46 vCPU-minutes."]}}